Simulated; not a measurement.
{"formula": "EuRuTeO6", "space_group": "P-31c", "property": "plasma frequency and Fermi velocity", "method": {"name": "r²SCAN", "program": "The DFT code and BoltzTraP2 26.3.1", "known_error": "In our tests on 28 metals, its plasma frequencies missed the measured ones by 13% in the median and were mostly too high, most of all in the magnets Fe and FeSn, at 1.7 and 2.6 times the measured."}, "notes": ["BoltzTraP2 interpolated the bands from 1808 irreducible k-points. The sums over the Fermi surface are at 300 K, without spin–orbit coupling, averaged over magnetic domains. The plasma frequency is Drude's, unscreened. All electrons are taken to have one mean free path λ, which isn't calculated. Correlations that make electrons heavier are left out.", "r²SCAN puts europium's filled 4f states too high, so the real crystal may be a semiconductor, with no Fermi surface.", "These are the figures of the magnetic order that is given, and can change much with that order.", "The remaining notes are on the crystal's structure and ground state.", "r²SCAN can make the volume of a compound of divalent Eu 5% too small. It also binds trivalent Eu too weakly, by about 0.6 eV for each Eu atom beyond its usual error, in our test against measurement.", "The magnetic orders were compared without spin–orbit coupling, which is strong on Ru, and can change which is lowest.", "r²SCAN can give a metal moments that are too large, or that the real one lacks, and can choose the wrong order."], "caution": "The crystal's structure or ground state is in some doubt; see the notes after the results.", "structure": {"cell": {"a": 5.242, "c": 10.199}, "sites": [["Eu", "2b", 0, 0, 0], ["Ru", "2c", "1/3", "2/3", 0.25], ["Te", "2d", "2/3", "1/3", 0.25], ["O", "12i", 0.0087, 0.3727, 0.6441]], "relaxed_in": "r²SCAN", "starting_structure": "a calculated one from the Open Quantum Materials Database"}, "values": {"plasma_frequency_eV": 0.64, "rms_fermi_velocity_1e5_m_per_s": 0.59, "resistivity_times_mean_free_path_1e-16_ohm_m2": 92.2, "lowest_plasma_frequency_eV": 0.55, "highest_plasma_frequency_eV": 0.68, "resistivity_times_mean_free_path_along_best_axis_1e-16_ohm_m2": 85.7, "resistivity_times_mean_free_path_along_worst_axis_1e-16_ohm_m2": 109, "spin_polarisation_of_current_percent": 100}, "ground_state": {"method": "r²SCAN", "program": "dft", "energy_above_hull_meV_per_atom": 15, "magnetic_order": "ferrimagnetic"}, "notes_on_the_results": {"notes": ["The plasma frequency is 0.68 eV in the ab plane and 0.55 along c, with a root mean square of 0.64.", "The resistivity times λ is 85.7 × 10⁻¹⁶ Ω m² in the ab plane and 109 along c, with a harmonic mean of 92.2.", "The mean plasma frequency is 0.64 eV for the majority spin and 0.00 eV for the minority spin, which add in squares. In these sums the two spins have 0.60 and 0.00 states per eV and atom. With one relaxation time, the current's spin polarisation is 100%, in favour of the majority spin.", "The remaining notes are on the crystal's structure and ground state.", "Its Eu has a moment of about 6 μB, which marks it as trivalent, or nearly so. The real trivalent ion has no moment in its ground state, since its orbital moment, which is left out here, cancels its spin. r²SCAN also puts its one empty majority-spin 4f level at or just above the Fermi level, which closes any real gap or makes it far too narrow.", "A distortion to a lower symmetry strains the crystal by up to 0.7% and shifts atoms by up to 0.02 Å, which is averaged out in the structure that is given.", "r²SCAN puts europium's filled 4f states too high, which often closes a gap, and then makes its magnetic order unreliable. In that functional the crystal's electrons nearly fill whole bands, so the real one may well be a semiconductor."]}, "run_times": {"this_property": ["r²SCAN single point with band energies, 11 runs (18 atoms, 360 k-points, spin-polarised): from 65 s (bands at 452 k-points) to 3.0 min (bands at 333 k-points) on 16 vCPUs, summing to 22 min.", "BoltzTraP2, band interpolation and Boltzmann transport, 4 runs (18 atoms, 11 bands): from 4 s (93 irreducible k-points) to 15 s (1,808 irreducible k-points) on 4 vCPUs (Intel Xeon), summing to 28 s.", "Together these used 5.9 vCPU-hours."]}}